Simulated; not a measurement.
{"material": "amorphous SiO₂/largely crystalline HfO₂ with an oxide layer of 50% Ta and 50% Tl", "family": "dipole layers between amorphous silica and largely crystalline hafnia", "design": {"dopant": "Tl", "codopant": "Ta", "share": 50}, "added_cations_1e14_per_cm2": {"Ta": 3.63, "Tl": 3.63}, "method": "Learned potentials made this structure. NEP89 quenched the two films, and PET-MAD relaxed them, and then, with every mass set to 25 u, melted the middle of the stack at 5000 K, held it at 3200 K for 4.5 ps, cooled it to 1400 K in 9 ps and then to 100 K, and relaxed it. r²SCAN at 500 eV (PAW, Γ point, dipole correction) then relaxed it for up to 12 steps, towards 0.12 eV/Å. Atoms tagged 0 stayed where the potentials put them, and those tagged 2 moved as one body. The undoped stacks' and crystalline oxides' values were calculated beforehand in the DFT code, with the same PAW files. A threshold shift is the vacuum step of a blank, which is the same stack with a layer of HfO₂, less this stack's.", "check_against_measurements": "This method missed its check: for six elements, differences between mean shifts were 0.32 V off, where 0.25 was allowed and predicting no change gives 0.44. That supports a large change's direction, and not its size. The other quantities are unchecked. No measured shift was compared for Tl.", "limits": "There is no silicon channel, gate metal or fixed charge, and the layer was put at the interface by hand. The potentials have no explicit long-range electrostatics. PET-MAD's energies favour large dipoles more than r²SCAN's do, so it probably exaggerates differences between layers. The slab's free faces can set its gap. The melt's height is fixed by an assumed volume for each oxide, which the added thickness mostly repeats.", "note": "This is one small glass. Its step scatters from glass to glass by 0.6 to 1.2 V, depending on the layer, so only the mean of many is a prediction. A state's shares are as the DFT code divides it among the atoms, and another division would give other shares.", "zero_of_the_shifts": "The blank only adds HfO₂ to HfO₂, which should shift nothing, yet its vacuum step lies 0.26 ± 0.05 V from that of the stack with no layer, for an unknown cause. So the zero of these shifts is unsure by about that much, and those from the blank were mostly more negative than the measured ones.", "threshold_shift_of_all_cells_V": {"mean": -0.627, "standard_error": 0.073, "cells": 128, "mean_from_the_stack_with_no_layer": -0.362}, "r2SCAN": {"vacuum_step_hafnia_less_silica_eV": -0.602, "slab_gap_eV": 3.831, "highest_filled_state_shares": {"O": 0.95, "Si": 0.0, "Hf": 0.05, "Tl": 0.0, "Ta": 0.0}, "lowest_empty_state_shares": {"O": 0.36, "Si": 0.01, "Hf": 0.07, "Tl": 0.06, "Ta": 0.5}, "threshold_shift_V": -0.922, "largest_force_left_eV_per_angstrom": 0.237, "dopants": {"Ta": {"effective_coordination_number": 4.82, "oxygen_bond_angstrom": 1.931, "share_of_its_oxygens_on_Si": 0.06, "share_of_its_oxygens_on_Hf": 0.75}, "Tl": {"effective_coordination_number": 4.85, "oxygen_bond_angstrom": 2.839, "share_of_its_oxygens_on_Si": 0.48, "share_of_its_oxygens_on_Hf": 0.57}}, "Si_O_Si_bridges": 45, "oxygens_on_one_Si": 6, "O_O_bonds": 0}, "structure_from_the_learned_potentials": {"cell_angstrom": [10.5, 10.5, 30.0], "elements": "O Si Si O O O Si O O O O Si O Si Si O Si Si O O O Si Si O O O O O O O O O Si O O O Si Si O O O Si O O O O Si O Si O Si O O O O Si O O Si Si O O Si Si O O Si O Si O O O Hf O O Hf O O Hf O O O Hf Hf Hf O O Hf O O Hf O O Hf O O O Hf O O O O O O Hf Hf O O O O O O O O O O O Hf Hf O O O O O O Hf Hf O O Hf O O Hf Hf Hf O O O O Hf O Hf Hf Hf Tl Ta Ta Tl Tl O O Ta O Tl O O O O O O O Ta O O", "tags": "11011110011110101111101110110111100101000000001100000110011111001001000012212211222112212211122211111112211121121222122111212212221122222111122111111111111111111111", "positions_angstrom": [[1.547, 2.533, 9.773], [1.507, 7.873, 9.571], [0.545, 3.571, 9.078], [9.475, 0.685, 13.212], [10.39, 4.451, 10.259], [8.375, 2.731, 12.069], [4.582, 2.046, 11.942], [4.433, 6.752, 5.491], [5.133, 9.379, 5.987], [8.418, 9.38, 10.819], [4.847, 5.478, 9.731], [9.929, 5.962, 10.619], [5.935, 9.242, 10.213], [8.955, 9.348, 7.127], [4.763, 9.94, 13.219], [5.259, 4.156, 5.547], [10.004, 9.819, 13.966], [6.964, 8.935, 11.465], [1.056, 9.591, 13.406], [7.372, 0.922, 9.662], [6.27, 9.92, 12.597], [8.358, 6.497, 8.381], [2.027, 9.656, 12.106], [5.77, 3.063, 12.313], [3.225, 2.927, 11.769], [4.256, 7.725, 7.928], [8.489, 6.333, 9.991], [9.966, 6.197, 12.192], [6.817, 6.023, 8.304], [4.386, 1.03, 13.205], [9.077, 8.577, 13.603], [4.909, 1.224, 10.576], [5.871, 0.284, 9.672], [9.848, 2.943, 8.103], [9.446, 10.3, 8.341], [3.554, 9.172, 12.421], [4.066, 5.213, 5.925], [1.84, 2.203, 11.328], [5.896, 3.523, 7.957], [5.955, 1.586, 6.032], [10.474, 4.151, 5.814], [6.244, 3.152, 6.411], [1.408, 8.662, 8.164], [2.59, 8.597, 5.924], [10.284, 9.016, 6.202], [8.441, 7.936, 7.701], [7.16, 3.776, 11.83], [9.814, 1.069, 10.597], [6.064, 0.06, 6.645], [7.864, 3.404, 6.224], [1.165, 8.214, 6.631], [2.559, 4.74, 5.477], [1.379, 4.453, 7.98], [6.981, 7.498, 12.148], [0.557, 2.587, 12.26], [1.242, 4.994, 6.429], [0.971, 6.608, 6.46], [2.699, 6.784, 9.697], [9.654, 1.773, 12.047], [8.779, 0.124, 9.803], [1.483, 8.779, 10.88], [7.384, 5.008, 12.812], [9.262, 3.897, 6.889], [3.867, 6.323, 8.718], [2.113, 0.639, 11.509], [5.434, 0.229, 8.145], [4.122, 8.143, 6.33], [0.228, 6.943, 9.629], [6.134, 4.733, 9.018], [9.126, 5.378, 7.531], [7.634, 10.082, 6.488], [3.843, 5.244, 7.524], [3.711, 7.861, 18.957], [5.652, 7.791, 22.706], [5.651, 0.014, 22.513], [9.27, 4.164, 20.51], [9.151, 7.79, 22.705], [7.403, 5.304, 24.468], [0.276, 8.19, 19.337], [7.191, 3.905, 20.371], [9.154, 0.014, 22.513], [0.401, 2.863, 24.518], [9.152, 4.011, 24.094], [9.163, 0.367, 20.272], [7.281, 3.0, 18.381], [3.901, 5.305, 24.468], [9.15, 2.54, 22.705], [8.468, 6.684, 13.391], [3.901, 8.113, 24.52], [7.401, 2.863, 24.523], [5.662, 0.486, 20.176], [0.5, 1.233, 20.839], [5.764, 3.664, 15.631], [9.153, 9.26, 24.096], [0.402, 8.112, 24.519], [0.402, 0.055, 24.47], [8.155, 1.689, 17.013], [2.159, 5.447, 20.402], [3.719, 5.243, 16.437], [9.908, 10.146, 15.549], [0.822, 3.896, 20.601], [9.018, 2.457, 19.426], [5.505, 4.47, 18.45], [0.4, 5.305, 24.468], [2.152, 4.01, 24.094], [8.592, 10.292, 17.136], [3.613, 3.958, 20.601], [2.114, 8.91, 19.413], [7.401, 0.053, 24.47], [3.852, 1.242, 20.809], [8.209, 7.643, 17.725], [9.153, 5.264, 22.51], [3.962, 6.58, 20.763], [2.152, 0.013, 22.513], [5.652, 5.265, 22.512], [5.652, 2.54, 22.707], [7.393, 1.121, 20.984], [5.652, 4.011, 24.095], [7.401, 6.676, 22.994], [5.922, 6.704, 15.378], [9.336, 5.399, 19.063], [0.379, 4.865, 16.86], [2.152, 2.539, 22.705], [3.815, 8.805, 17.135], [3.902, 2.864, 24.52], [3.901, 1.424, 22.996], [5.498, 5.005, 20.411], [7.402, 8.112, 24.522], [2.151, 5.264, 22.511], [2.152, 9.26, 24.095], [0.612, 6.744, 20.81], [9.028, 8.724, 20.286], [0.401, 6.675, 22.993], [5.652, 9.261, 24.096], [0.4, 1.424, 22.995], [2.151, 7.791, 22.703], [3.902, 0.054, 24.471], [2.549, 6.138, 18.594], [8.987, 6.207, 15.267], [2.215, 2.348, 20.33], [6.919, 6.594, 20.672], [7.401, 1.425, 22.996], [3.901, 6.676, 22.994], [7.176, 8.093, 19.362], [4.765, 6.009, 12.72], [9.284, 6.094, 17.162], [5.421, 8.36, 16.241], [6.804, 1.68, 14.747], [1.928, 0.248, 16.872], [4.763, 9.257, 14.66], [7.667, 4.774, 17.166], [2.172, 4.253, 17.012], [10.125, 10.183, 18.499], [10.04, 3.167, 15.123], [5.597, 7.189, 17.958], [2.247, 2.967, 18.432], [5.278, 9.034, 19.779], [6.811, 9.534, 16.416], [0.183, 7.369, 17.584], [5.786, 1.774, 18.716], [6.974, 4.079, 10.248], [5.653, 5.141, 16.615], [7.5, 10.169, 18.965], [2.021, 3.068, 15.682]]}, "structure_after_r2SCAN": {"cell_angstrom": [10.5, 10.5, 30.0], "elements": "O Si Si O O O Si O O O O Si O Si Si O Si Si O O O Si Si O O O O O O O O O Si O O O Si Si O O O Si O O O O Si O Si O Si O O O O Si O O Si Si O O Si Si O O Si O Si O O O Hf O O Hf O O Hf O O O Hf Hf Hf O O Hf O O Hf O O Hf O O O Hf O O O O O O Hf Hf O O O O O O O O O O O Hf Hf O O O O O O Hf Hf O O Hf O O Hf Hf Hf O O O O Hf O Hf Hf Hf Tl Ta Ta Tl Tl O O Ta O Tl O O O O O O O Ta O O", "tags": "11011110011110101111101110110111100101000000001100000110011111001001000012212211222112212211122211111112211121121222122111212212221122222111122111111111111111111111", "positions_angstrom": [[1.606, 2.577, 9.761], [1.565, 7.897, 9.571], [0.545, 3.571, 9.078], [9.657, 0.753, 13.165], [10.445, 4.541, 10.225], [8.493, 2.867, 12.108], [4.692, 2.118, 11.951], [4.433, 6.752, 5.491], [5.133, 9.379, 5.987], [8.55, 9.453, 10.795], [4.853, 5.493, 9.73], [9.925, 6.015, 10.696], [6.046, 9.272, 10.197], [8.955, 9.348, 7.127], [5.026, 10.068, 13.188], [5.259, 4.156, 5.547], [10.232, 9.866, 13.858], [7.106, 9.026, 11.445], [1.208, 9.517, 13.218], [7.412, 0.973, 9.624], [6.491, 10.155, 12.479], [8.358, 6.497, 8.381], [2.285, 9.727, 12.039], [5.876, 3.122, 12.341], [3.341, 3.013, 11.753], [4.256, 7.725, 7.928], [8.514, 6.34, 9.978], [9.885, 6.158, 12.276], [6.817, 6.023, 8.304], [4.534, 1.123, 13.244], [9.168, 8.698, 13.619], [4.979, 1.266, 10.587], [5.921, 0.315, 9.665], [9.848, 2.943, 8.103], [9.446, 10.3, 8.341], [3.797, 9.283, 12.454], [4.066, 5.213, 5.925], [1.958, 2.289, 11.311], [5.896, 3.523, 7.957], [5.955, 1.586, 6.032], [10.474, 4.151, 5.814], [6.244, 3.152, 6.411], [1.408, 8.662, 8.164], [2.59, 8.597, 5.924], [10.284, 9.016, 6.202], [8.441, 7.936, 7.701], [7.239, 3.88, 11.863], [9.847, 1.207, 10.55], [6.064, 0.06, 6.645], [7.864, 3.404, 6.224], [1.165, 8.214, 6.631], [2.559, 4.74, 5.477], [1.379, 4.453, 7.98], [7.086, 7.63, 12.2], [0.667, 2.684, 12.223], [1.242, 4.994, 6.429], [0.971, 6.608, 6.46], [2.602, 6.657, 9.602], [9.753, 1.88, 12.025], [8.833, 0.208, 9.787], [1.95, 8.908, 10.723], [7.402, 5.111, 12.872], [9.262, 3.897, 6.889], [3.867, 6.323, 8.718], [2.264, 0.744, 11.542], [5.434, 0.229, 8.145], [4.122, 8.143, 6.33], [0.201, 7.193, 9.928], [6.134, 4.733, 9.018], [9.126, 5.378, 7.531], [7.634, 10.082, 6.488], [3.843, 5.244, 7.524], [4.524, 8.227, 18.891], [6.508, 8.212, 22.61], [6.506, 0.435, 22.417], [10.091, 4.613, 20.344], [10.007, 8.211, 22.609], [8.259, 5.725, 24.371], [1.055, 8.514, 19.217], [8.045, 4.321, 20.182], [10.01, 0.435, 22.417], [1.257, 3.285, 24.421], [10.007, 4.432, 23.998], [10.022, 0.821, 20.155], [8.056, 3.322, 18.145], [4.756, 5.726, 24.372], [10.005, 2.961, 22.609], [8.51, 6.807, 13.582], [4.756, 8.534, 24.424], [8.257, 3.284, 24.427], [6.519, 0.844, 20.107], [1.331, 1.649, 20.729], [6.904, 3.787, 16.177], [10.009, 9.682, 24.0], [1.258, 8.534, 24.423], [1.258, 0.476, 24.374], [8.926, 1.919, 16.883], [2.992, 5.832, 20.31], [4.594, 5.457, 16.222], [10.428, 10.224, 15.418], [1.65, 4.295, 20.447], [9.863, 2.902, 19.23], [6.181, 4.921, 18.44], [1.256, 5.726, 24.372], [3.008, 4.432, 23.998], [9.324, 10.504, 17.077], [4.434, 4.335, 20.541], [2.898, 9.243, 19.279], [8.257, 0.474, 24.374], [4.707, 1.632, 20.715], [9.055, 8.174, 17.613], [10.009, 5.685, 22.414], [4.8, 6.97, 20.661], [3.008, 0.434, 22.417], [6.508, 5.686, 22.416], [6.508, 2.961, 22.611], [8.253, 1.551, 20.875], [6.508, 4.432, 23.998], [8.257, 7.097, 22.898], [6.855, 6.955, 15.232], [10.261, 6.044, 19.057], [1.174, 5.221, 16.843], [3.008, 2.96, 22.609], [4.648, 9.178, 17.089], [4.757, 3.285, 24.424], [4.757, 1.845, 22.9], [6.338, 5.349, 20.387], [8.258, 8.534, 24.426], [3.006, 5.686, 22.415], [3.008, 9.682, 23.999], [1.508, 7.174, 20.734], [9.843, 9.127, 20.198], [1.256, 7.096, 22.897], [6.508, 9.682, 24.0], [1.256, 1.846, 22.899], [3.007, 8.212, 22.607], [4.757, 0.476, 24.375], [3.408, 6.466, 18.467], [9.686, 6.435, 15.222], [3.076, 2.733, 20.221], [7.767, 6.975, 20.591], [8.256, 1.846, 22.9], [4.757, 7.097, 22.898], [8.04, 8.472, 19.311], [4.93, 6.21, 12.727], [10.146, 6.509, 17.078], [6.169, 8.639, 16.112], [7.137, 1.792, 14.831], [2.58, 0.401, 16.733], [5.24, 9.292, 14.562], [8.504, 5.334, 17.321], [2.977, 4.574, 16.898], [10.918, 10.546, 18.384], [10.682, 3.534, 15.047], [6.397, 7.468, 17.759], [3.111, 3.285, 18.293], [6.115, 9.369, 19.67], [7.452, 9.906, 16.257], [1.036, 7.82, 17.383], [6.583, 2.159, 18.672], [6.998, 4.128, 10.266], [6.478, 5.494, 16.674], [8.264, 10.541, 18.904], [2.732, 3.439, 15.554]]}, "run_times": ["melt and quench of 2 cells with the learned potential PET-MAD, 64 runs (164 atoms): 2,117 to 5,622 s each on 4 vCPUs (AMD EPYC, Intel Xeon).", "r²SCAN relaxation, 128 runs (164 atoms): 115 to 777 s each on 16 vCPUs (AMD EPYC, Intel Xeon).", "HSE06 single point, 4 runs (164 atoms): 643 to 810 s each on 16 vCPUs (AMD EPYC)."]}